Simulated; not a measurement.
{"formula": "CuMnS2", "space_group": "I-42d", "property": "plasma frequency and Fermi velocity", "method": {"name": "r²SCAN", "program": "The DFT code and BoltzTraP2 26.3.1", "known_error": "In our tests on 28 metals, its plasma frequencies missed the measured ones by 13% in the median and were mostly too high, most of all in the magnets Fe and FeSn, at 1.7 and 2.6 times the measured."}, "notes": ["BoltzTraP2 interpolated the bands from 2041 irreducible k-points. The sums over the Fermi surface are at 300 K, without spin–orbit coupling. The plasma frequency is Drude's, unscreened. All electrons are taken to have one mean free path λ, which isn't calculated. Correlations that make electrons heavier are left out.", "These are the figures of the magnetic order that is given, and can change much with that order.", "The remaining notes are on the crystal's structure and ground state.", "Without a U, r²SCAN can turn an insulating sulfide or selenide with moments into a metal, as r²SCAN did GaV₄S₈ in our tests, though most such metals had no gap in HSE06 either.", "r²SCAN can give a metal moments that are too large, or that the real one lacks, and can choose the wrong order."], "caution": "The crystal's structure or ground state is in some doubt; see the notes after the results.", "values": {"plasma_frequency_eV": 3.52, "rms_fermi_velocity_1e5_m_per_s": 4.48, "resistivity_times_mean_free_path_1e-16_ohm_m2": 19.5, "lowest_plasma_frequency_eV": 3.42, "highest_plasma_frequency_eV": 3.71, "resistivity_times_mean_free_path_along_best_axis_1e-16_ohm_m2": 18.5, "resistivity_times_mean_free_path_along_worst_axis_1e-16_ohm_m2": 20.1, "spin_polarisation_of_current_percent": 100}, "structure": {"cell": {"a": 5.317, "c": 10.72}, "sites": [["Cu", "4a", 0, 0, 0], ["Mn", "4b", 0, 0, 0.5], ["S", "8d", 0.2386, 0.25, 0.125]], "relaxed_in": "r²SCAN", "starting_structure": "a calculated one from the Open Quantum Materials Database"}, "ground_state": {"method": "r²SCAN", "program": "dft", "energy_above_hull_meV_per_atom": 14, "magnetic_order": "ferromagnetic"}, "notes_on_the_results": {"notes": ["The plasma frequency is 3.42 eV in the ab plane and 3.71 along c, with a root mean square of 3.52.", "The resistivity times λ is 20.1 × 10⁻¹⁶ Ω m² in the ab plane and 18.5 along c, with a harmonic mean of 19.5.", "The mean plasma frequency is 3.52 eV for the majority spin and 0.00 eV for the minority spin, which add in squares. In these sums the two spins have 0.45 and 0.00 states per eV and atom. With one relaxation time, the current's spin polarisation is 100%, in favour of the majority spin.", "The remaining notes are on the crystal's structure and ground state.", "The Mn ions lie on a symmetry axis and, by a rough count from the net moment, may have their d level partly filled, and no run started from a Jahn–Teller distortion that alternates from ion to ion. So r²SCAN could have missed a gap that needs such a distortion, or an order of the orbitals or charges."]}, "run_times": {"this_property": ["r²SCAN single point with band energies, 13 runs (8 atoms, 600 k-points, spin-polarised): from 9 s (bands at 50 k-points) to 40 s (bands at 320 k-points) on 16 vCPUs (AMD EPYC), summing to 6.1 min.", "BoltzTraP2, band interpolation and Boltzmann transport, 5 runs (8 atoms): from 5 s (6 bands, 50 irreducible k-points) to 29 s (7 bands, 2,041 irreducible k-points) on 4 vCPUs (AMD EPYC), summing to 52 s.", "Together these used 1.7 vCPU-hours."]}}